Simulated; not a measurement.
{"material": "Cr(110) on Ti-ended Ti₂AlC(0001) (211 MAX structure)", "family": "metal films on conducting carbides and nitrides", "design": {"metal": "Cr(110)", "substrate": "Ti2AlC(0001):Ti"}, "interface": "Cr(110) on Ti-ended Ti₂AlC(0001) (211 MAX structure)", "metal_structure": "bcc", "model": "A clean film on a clean face, at 0 K. It is strained to a common cell with at least six of its atoms to a layer, and never to a smaller one or a multiple of that, even where the two lattices match, so it usually meets the face at many different sites. The work of adhesion is the work to part them, or twice the metal's surface energy if that is less. The contact angle follows from it by the Young–Dupré equation.", "method": "r²SCAN+rVV10 with PAW at 450 eV, in our DFT code. The learned potential PET-MAD searched for the face's reconstruction and the film's placing, and DFT relaxed the lowest that it found, with the ceramic's lower half held and the film's outer layers rigid. There is no dipole correction. Each material's crystal and surface energy, and an insulator's band edges, were calculated once beforehand, and aren't among this design's timed runs.", "check_against_measurements": {"summary": "The work of adhesion was compared with published wetting, mostly read at second hand (Samsonov 1980, Xiao 1996, Nicholas 1998, Frage 2002, and others). Nearly all is of liquid drops, whose works were divided by 0.78, the median ratio of the liquids' measured tensions to the calculated surface energies. Only six pairs on these crystals were scored, too few for a verdict. Changes between Ag, Cu, Co and Ni on TiN were 0.89 J/m² off, against 1.68 for predicting none. The one change of substrate was 2.7 J/m² off, against a single doubtful angle for Co on ZrN, so the least change is supported only for a change of metal. On TiN and TiC, Ag, Cu, Co and Sn came out 0.5 to 1.2 J/m² too high. Pairs that reacted in the laboratory or were disputed were left out, though some are allowed here, such as Co on TiC. The angle was not scored, and the height is unchecked. Those six are all on the rock salt structure. Two that were found later, Cu on Mo₂C and Ag on Ti₂SnC, were missed by 0.1 and 0.2 J/m². The second was calculated to wet fully, so its value is just twice silver's surface energy. The other structures are unchecked, as are films of Sb, Bi and compounds.", "properties": {"work of adhesion": {"bar": "missed, with an error in a change of 1.30 J/m² where at most 0.45 was allowed, on 4 independent changes where 8 were needed", "least_change_taken_as_resolved": "1.5 J/m²"}}}, "known_limit": "The work to part is the strained film's, while the metal's surface energy is the unstrained one. The contact angle, the cap on the work of adhesion and any interface energy therefore mix the two, and may be biased where the strain changes the film's area by over 5%, as it does in this cell. The size of that bias wasn't calculated.", "warnings": ["This face's ending names its highest atoms, or an ionic crystal's highest cation, which needn't make up its whole outer plane.", "This method makes chromium far too magnetic, with 2.4 to 2.8 μB inside test films and a lattice constant of 2.945 Å in our DFT code, and 2.7 μB and 2.950 Å for the crystal in VASP, against a measured 0.62 μB and 2.884 Å (as quoted by Harris-Lee et al. 2021, arXiv:2103.02532). Held nonmagnetic, in cells of other strains, its surface energy was a quarter higher, and its work to part about 0.1 J/m² higher on three oxides and 1.0 higher on one nitride. So its values needn't be real chromium's.", "The pair was screened for reactions by a potential with no spin, which can miss this metal's."], "work_of_adhesion_J_per_m2": 4.32, "work_to_part_J_per_m2": 4.32, "work_to_part_before_sides_relax_J_per_m2": 4.37, "work_to_part_by_PET_MAD_J_per_m2": 4.85, "given_back_as_sides_relax_J_per_m2": {"film": 0.03, "ceramic": 0.02}, "contact_angle_degrees": 68, "metal_surface_energy_J_per_m2": 3.13, "ceramic_surface_energy_mean_of_both_faces_J_per_m2": 2.33, "first_layer_above_highest_ceramic_atom_angstrom": 2.42, "first_layer_to_nearest_ceramic_atom": {"Cr–Al": {"least_angstrom": 7.07, "mean_angstrom": 7.1, "film_atoms": 12, "film_atoms_near_the_least": 12, "near_means_within_angstrom": 0.35}, "Cr–Ti": {"least_angstrom": 2.58, "mean_angstrom": 2.72, "film_atoms": 12, "film_atoms_near_the_least": 12, "near_means_within_angstrom": 0.35}, "Cr–C": {"least_angstrom": 3.62, "mean_angstrom": 3.74, "film_atoms": 12, "film_atoms_near_the_least": 12, "near_means_within_angstrom": 0.35}}, "in_the_top_angstrom_of_a_cell_of_the_bare_face": "1 Ti", "area_angstrom2": 80.5, "film_principal_strains": [0.0568, 0.0354], "angle_as_laid_between_film_shortest_in_plane_bond_and_face_shortest_repeat_degrees": 19.1, "k_mesh": [5, 2, 1], "crystals": ["Ti₂AlC is indexed in P63/mmc, with a = 3.049 Å, c = 13.687 Å, as DFT relaxed it. It started from the Materials Project's entry mp-12990, which PET-MAD relaxed first."], "structure_relaxed_by_PET_MAD": {"cell_angstrom": [[-4.574, 2.641, 0.0], [-7.624, -13.204, 0.0], [0.0, 0.0, 30.502]], "elements": ["Al", "Al", "Al", "Al", "Al", "Al", "Al", "Al", "Al", "Al", "Ti", "Ti", "Ti", "Ti", "Ti", "Ti", "Ti", "Ti", "Ti", "Ti", "C", "C", "C", "C", "C", "C", "C", "C", "C", "C", "Ti", "Ti", "Ti", "Ti", "Ti", "Ti", "Ti", "Ti", "Ti", "Ti", "Al", "Al", "Al", "Al", "Al", "Al", "Al", "Al", "Al", "Al", "Ti", "Ti", "Ti", "Ti", "Ti", "Ti", "Ti", "Ti", "Ti", "Ti", "C", "C", "C", "C", "C", "C", "C", "C", "C", "C", "Ti", "Ti", "Ti", "Ti", "Ti", "Ti", "Ti", "Ti", "Ti", "Ti", "Cr", "Cr", "Cr", "Cr", "Cr", "Cr", "Cr", "Cr", "Cr", "Cr", "Cr", "Cr", "Cr", "Cr", "Cr", "Cr", "Cr", "Cr", "Cr", "Cr", "Cr", "Cr", "Cr", "Cr", "Cr", "Cr", "Cr", "Cr", "Cr", "Cr", "Cr", "Cr", "Cr", "Cr", "Cr", "Cr", "Cr", "Cr", "Cr", "Cr", "Cr", "Cr", "Cr", "Cr", "Cr", "Cr", "Cr", "Cr"], "positions_angstrom": [[-9.149, -8.803, 5.5], [-7.624, -11.444, 5.5], [-7.624, -6.162, 5.5], [-6.099, -8.803, 5.5], [-6.099, -3.521, 5.5], [-4.574, -6.162, 5.5], [-4.574, -0.88, 5.5], [-3.05, -3.521, 5.5], [-3.05, 1.76, 5.5], [-1.525, -0.88, 5.5], [-7.624, -9.683, 7.73], [-10.674, -9.683, 7.73], [-6.099, -7.042, 7.73], [-9.149, -7.042, 7.73], [-4.575, -4.402, 7.73], [-7.624, -4.402, 7.73], [-3.05, -1.761, 7.73], [-6.099, -1.761, 7.73], [-1.525, 0.88, 7.73], [-4.575, 0.88, 7.73], [-6.099, -10.564, 8.892], [-9.149, -10.564, 8.892], [-4.574, -7.923, 8.892], [-7.624, -7.923, 8.892], [-3.05, -5.282, 8.892], [-6.099, -5.282, 8.892], [-1.525, -2.641, 8.892], [-4.574, -2.641, 8.892], [-0.0, -0.0, 8.892], [-3.05, -0.0, 8.892], [-9.148, -8.803, 10.03], [-7.624, -11.444, 10.03], [-7.624, -6.162, 10.03], [-6.099, -8.803, 10.03], [-6.099, -3.521, 10.03], [-4.574, -6.162, 10.03], [-4.574, -0.88, 10.03], [-3.049, -3.521, 10.03], [-3.049, 1.76, 10.03], [-1.525, -0.88, 10.03], [-7.629, -9.68, 12.308], [-10.672, -9.678, 12.31], [-6.092, -7.036, 12.303], [-9.147, -7.045, 12.307], [-4.574, -4.396, 12.31], [-7.62, -4.396, 12.305], [-3.048, -1.763, 12.307], [-6.105, -1.758, 12.308], [-1.522, 0.885, 12.305], [-4.568, 0.886, 12.303], [-9.152, -8.806, 14.598], [-7.629, -11.437, 14.6], [-7.612, -6.167, 14.584], [-6.094, -8.801, 14.584], [-6.104, -3.515, 14.6], [-4.557, -6.159, 14.592], [-4.57, -0.878, 14.584], [-3.053, -3.524, 14.598], [-10.656, -11.44, 14.592], [-1.513, -0.886, 14.584], [-6.116, -10.551, 15.721], [-9.149, -10.572, 15.758], [-4.56, -7.939, 15.711], [-7.611, -7.908, 15.719], [-3.051, -5.29, 15.758], [-6.08, -5.28, 15.72], [-1.512, -2.626, 15.719], [-4.592, -2.628, 15.721], [0.018, 0.002, 15.72], [-3.036, -0.016, 15.711], [-7.65, -9.619, 16.915], [-10.664, -9.651, 16.93], [-6.049, -7.032, 16.904], [-9.163, -7.07, 16.931], [-4.565, -4.369, 16.93], [-7.616, -4.462, 16.902], [-3.064, -1.788, 16.931], [-6.126, -1.696, 16.915], [-1.518, 0.82, 16.902], [-4.524, 0.89, 16.904], [-3.238, -3.468, 19.204], [-3.628, -0.46, 19.185], [-7.677, -3.741, 19.282], [-7.004, -10.25, 19.257], [-7.447, -7.03, 19.177], [-11.468, -10.687, 19.223], [-5.48, -2.327, 19.257], [-1.348, -1.749, 19.177], [-5.37, -5.405, 19.223], [-9.337, -8.75, 19.204], [-5.152, -8.382, 19.185], [-9.202, -11.663, 19.282], [-5.448, -3.762, 21.04], [-5.725, -0.661, 21.062], [-5.243, -6.85, 21.031], [-9.288, -10.324, 21.044], [-9.518, -7.228, 21.057], [-9.052, -13.407, 21.044], [-3.419, -1.946, 21.057], [-11.342, -12.132, 21.032], [-3.19, -5.042, 21.044], [-7.249, -8.584, 21.062], [-7.527, -5.484, 21.044], [-6.973, -11.685, 21.04], [-3.316, -3.518, 22.919], [-3.57, -0.437, 22.919], [-7.636, -3.959, 22.919], [-7.128, -10.121, 22.919], [-7.382, -7.04, 22.919], [-11.448, -10.561, 22.919], [-5.603, -2.198, 22.92], [-1.283, -1.758, 22.92], [-5.349, -5.279, 22.92], [-9.415, -8.8, 22.92], [-5.095, -8.36, 22.92], [-9.161, -11.881, 22.92], [-5.476, -3.738, 25.002], [-5.73, -0.658, 25.002], [-5.222, -6.82, 25.002], [-9.288, -10.341, 25.002], [-9.542, -7.26, 25.002], [-9.034, -13.422, 25.002], [-3.443, -1.978, 25.002], [-11.321, -12.101, 25.002], [-3.189, -5.059, 25.002], [-7.255, -8.58, 25.002], [-7.509, -5.499, 25.002], [-7.001, -11.661, 25.002]]}, "structure_relaxed_by_DFT": {"cell_angstrom": [[-4.574, 2.641, 0.0], [-7.624, -13.204, 0.0], [0.0, 0.0, 30.502]], "elements": ["Al", "Al", "Al", "Al", "Al", "Al", "Al", "Al", "Al", "Al", "Ti", "Ti", "Ti", "Ti", "Ti", "Ti", "Ti", "Ti", "Ti", "Ti", "C", "C", "C", "C", "C", "C", "C", "C", "C", "C", "Ti", "Ti", "Ti", "Ti", "Ti", "Ti", "Ti", "Ti", "Ti", "Ti", "Al", "Al", "Al", "Al", "Al", "Al", "Al", "Al", "Al", "Al", "Ti", "Ti", "Ti", "Ti", "Ti", "Ti", "Ti", "Ti", "Ti", "Ti", "C", "C", "C", "C", "C", "C", "C", "C", "C", "C", "Ti", "Ti", "Ti", "Ti", "Ti", "Ti", "Ti", "Ti", "Ti", "Ti", "Cr", "Cr", "Cr", "Cr", "Cr", "Cr", "Cr", "Cr", "Cr", "Cr", "Cr", "Cr", "Cr", "Cr", "Cr", "Cr", "Cr", "Cr", "Cr", "Cr", "Cr", "Cr", "Cr", "Cr", "Cr", "Cr", "Cr", "Cr", "Cr", "Cr", "Cr", "Cr", "Cr", "Cr", "Cr", "Cr", "Cr", "Cr", "Cr", "Cr", "Cr", "Cr", "Cr", "Cr", "Cr", "Cr", "Cr", "Cr"], "positions_angstrom": [[-9.149, -8.803, 5.5], [-7.624, -11.444, 5.5], [-7.624, -6.162, 5.5], [-6.099, -8.803, 5.5], [-6.099, -3.521, 5.5], [-4.574, -6.162, 5.5], [-4.574, -0.88, 5.5], [-3.05, -3.521, 5.5], [-3.05, 1.76, 5.5], [-1.525, -0.88, 5.5], [-7.624, -9.683, 7.73], [-10.674, -9.683, 7.73], [-6.099, -7.042, 7.73], [-9.149, -7.042, 7.73], [-4.575, -4.402, 7.73], [-7.624, -4.402, 7.73], [-3.05, -1.761, 7.73], [-6.099, -1.761, 7.73], [-1.525, 0.88, 7.73], [-4.575, 0.88, 7.73], [-6.099, -10.564, 8.892], [-9.149, -10.564, 8.892], [-4.574, -7.923, 8.892], [-7.624, -7.923, 8.892], [-3.05, -5.282, 8.892], [-6.099, -5.282, 8.892], [-1.525, -2.641, 8.892], [-4.574, -2.641, 8.892], [-0.0, -0.0, 8.892], [-3.05, -0.0, 8.892], [-9.148, -8.803, 10.03], [-7.624, -11.444, 10.03], [-7.624, -6.162, 10.03], [-6.099, -8.803, 10.03], [-6.099, -3.521, 10.03], [-4.574, -6.162, 10.03], [-4.574, -0.88, 10.03], [-3.049, -3.521, 10.03], [-3.049, 1.76, 10.03], [-1.525, -0.88, 10.03], [-7.63, -9.684, 12.304], [-10.676, -9.686, 12.304], [-6.101, -7.045, 12.302], [-9.151, -7.048, 12.302], [-4.577, -4.404, 12.304], [-7.626, -4.406, 12.302], [-3.052, -1.767, 12.302], [-6.106, -1.762, 12.304], [-1.527, 0.876, 12.302], [-4.576, 0.877, 12.302], [-9.158, -8.806, 14.562], [-7.635, -11.445, 14.566], [-7.63, -6.172, 14.562], [-6.106, -8.807, 14.56], [-6.11, -3.523, 14.566], [-4.575, -6.167, 14.563], [-4.582, -0.884, 14.56], [-3.059, -3.524, 14.562], [-10.674, -11.448, 14.563], [-1.531, -0.89, 14.562], [-6.124, -10.561, 15.712], [-9.16, -10.575, 15.73], [-4.582, -7.943, 15.714], [-7.627, -7.916, 15.717], [-3.062, -5.293, 15.73], [-6.091, -5.286, 15.714], [-1.528, -2.634, 15.717], [-4.599, -2.638, 15.712], [0.008, -0.004, 15.714], [-3.057, -0.02, 15.714], [-7.66, -9.653, 16.862], [-10.67, -9.664, 16.873], [-6.081, -7.044, 16.863], [-9.173, -7.076, 16.881], [-4.571, -4.382, 16.873], [-7.628, -4.45, 16.852], [-3.074, -1.794, 16.881], [-6.135, -1.73, 16.862], [-1.529, 0.832, 16.852], [-4.556, 0.878, 16.863], [-3.247, -3.52, 19.27], [-3.553, -0.4, 19.282], [-7.618, -3.871, 19.362], [-7.027, -10.165, 19.335], [-7.396, -7.013, 19.267], [-11.472, -10.582, 19.304], [-5.502, -2.242, 19.335], [-1.298, -1.731, 19.267], [-5.373, -5.3, 19.304], [-9.346, -8.802, 19.27], [-5.078, -8.323, 19.282], [-9.142, -11.794, 19.362], [-5.444, -3.735, 21.382], [-5.695, -0.645, 21.37], [-5.206, -6.805, 21.377], [-9.256, -10.321, 21.38], [-9.506, -7.251, 21.376], [-9.021, -13.41, 21.374], [-3.407, -1.969, 21.376], [-11.305, -12.087, 21.377], [-3.157, -5.039, 21.38], [-7.22, -8.567, 21.37], [-7.496, -5.488, 21.374], [-6.968, -11.657, 21.382], [-3.29, -3.507, 23.431], [-3.544, -0.426, 23.431], [-7.61, -3.947, 23.431], [-7.102, -10.109, 23.431], [-7.356, -7.028, 23.431], [-11.422, -10.549, 23.431], [-5.577, -2.186, 23.431], [-1.257, -1.746, 23.431], [-5.323, -5.268, 23.431], [-9.389, -8.789, 23.431], [-5.069, -8.348, 23.431], [-9.135, -11.87, 23.431], [-5.45, -3.727, 25.513], [-5.704, -0.646, 25.513], [-5.196, -6.808, 25.513], [-9.262, -10.329, 25.513], [-9.516, -7.248, 25.513], [-9.008, -13.41, 25.513], [-3.417, -1.966, 25.513], [-11.295, -12.09, 25.513], [-3.163, -5.047, 25.513], [-7.229, -8.569, 25.513], [-7.483, -5.488, 25.513], [-6.975, -11.65, 25.513]]}, "run_times": ["search of a film's placings with PET-MAD (128 atoms): 71 s on 16 vCPUs (AMD EPYC).", "r²SCAN+rVV10 relaxation of a slab in our DFT code (128 atoms): 947 s on 60 vCPUs (AMD EPYC).", "r²SCAN+rVV10 relaxation of a slab in our DFT code, 5 runs (48 to 80 atoms): 139 to 261 s each on 16 vCPUs (AMD EPYC, Intel Xeon)."]}